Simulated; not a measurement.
{"formula": "CaSbO(AsO4)", "space_group": "P2_12_12_1", "property": "Bader charges", "method": {"name": "r²SCAN, with Bader's analysis of the density", "program": "our DFT code", "known_error": "In our tests on over 100 crystals, our DFT code's and VASP's mean charges of an element differed by 0.01 e in the median, and by about 0.3 e at most, in perchlorates, where our DFT code's match a calculation with all the electrons."}, "notes": ["Sites are numbered by element in the order of the structure's list, and are given only where an element's atoms differ by 0.05 e or more.", "A Bader charge is not an oxidation state: in a salt it's usually smaller, and in an alloy it also counts how the atoms share the space.", "Our own script averages the atoms' charges, and gives any maximum of the density on a bond between two like atoms of a non-metal or metalloid to those atoms.", "The values leave out spin–orbit coupling.", "The remaining notes are on the crystal's structure and ground state.", "The gap in r²SCAN is typically 20 to 30% too narrow, by our tests."], "structure": {"cell": {"a": 7.287, "b": 7.692, "c": 8.506}, "sites": [["Ca", "4a", 0.0108, 0.1422, 0.1006], ["Sb", "4a", 0.2084, 0.2398, 0.4482], ["As", "4a", 0.0456, 0.4168, 0.7955], ["O", "4a", 0.0394, 0.3475, 0.3071], ["O", "4a", 0.0688, 0.6063, 0.9], ["O", "4a", 0.1173, 0.4487, 0.6069], ["O", "4a", 0.1765, 0.2707, 0.8884], ["O", "4a", 0.1801, 0.8734, 0.6991]], "relaxed_in": "r²SCAN", "starting_structure": "a calculated one from the Materials Project"}, "values": {"mean_charges_e": {"Ca": 1.66, "Sb": 1.97, "As": 2.82, "O": -1.29}, "charges_of_unlike_sites_e": {"O1": -1.33, "O2": -1.29, "O3": -1.27, "O4": -1.28, "O5": -1.27}, "mean_basin_volumes_Å3": {"Ca": 12.9, "Sb": 19.2, "As": 7.6, "O": 15.9}}, "ground_state": {"method": "r²SCAN", "program": "our DFT code", "energy_above_hull_meV_per_atom": 102, "magnetic_order": "none"}, "run_times": {"this_property": ["Our DFT code, r²SCAN single point with Bader charges (32 atoms, 96 k-points): 47 s on 16 vCPUs (Intel Xeon)."]}}